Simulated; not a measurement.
{"formula": "YMgPd4", "space_group": "F-43m", "property": "plasma frequency and Fermi velocity", "method": {"name": "r²SCAN", "program": "Our DFT code and BoltzTraP2 26.3.1", "known_error": "In our tests on 28 metals, its plasma frequencies missed the measured ones by 13% in the median and were mostly too high, most of all in the magnets Fe and FeSn, at 1.7 and 2.6 times the measured."}, "notes": ["BoltzTraP2 interpolated the bands from 73 irreducible k-points. The sums over the Fermi surface are at 300 K, without spin–orbit coupling. The plasma frequency is Drude's, unscreened. All electrons are taken to have one mean free path λ, which isn't calculated. Correlations that make electrons heavier are left out."], "values": {"plasma_frequency_eV": 4.23, "rms_fermi_velocity_1e5_m_per_s": 5.51, "resistivity_times_mean_free_path_1e-16_ohm_m2": 15.8}, "structure": {"cell": {"a": 7.522}, "sites": [["Y", "4a", 0, 0, 0], ["Mg", "4c", 0.25, 0.25, 0.25], ["Pd", "16e", 0.6244, 0.6244, 0.6244]], "relaxed_in": "r²SCAN", "starting_structure": "a calculated one from the Alexandria database"}, "ground_state": {"method": "r²SCAN", "program": "our DFT code", "energy_above_hull_meV_per_atom": 129, "magnetic_order": "none"}, "repeats": [{"of": "a sum over the Fermi surface", "report": ["Fermi surface at 300 K, on the structure that our DFT code relaxed, by BoltzTraP2 on VASP's bands in r²SCAN without spin–orbit coupling.", "The plasma frequency is 4.23 eV in all directions. The root-mean-square velocity is 5.51 × 10⁵ m/s. On its own k-mesh and at 300 K, this sum has 0.40 states per eV and atom at the Fermi level.", "With one mean free path for all electrons, the resistivity times that path is 15.8 × 10⁻¹⁶ Ω m² in all directions.", "Each run chooses its own uniform k-mesh, which here has 2,000 points, so part of any difference from another run may be the mesh's."], "run_times": {"this_calculation": ["BoltzTraP2, band interpolation and Boltzmann transport, 2 runs (6 atoms, 6 bands): 7 s (35 irreducible k-points) and 7 s (73 irreducible k-points) on 4 vCPUs (Intel Xeon)."]}}], "notes_on_the_results": {"notes": ["On their own k-mesh, these sums have 0.40 states per eV and atom at the Fermi level."]}, "run_times": {"this_property": ["Our DFT code, r²SCAN single point with band energies, 3 runs (6 atoms, 432 k-points): from 14 s (bands at 35 k-points) to 64 s (bands at 320 k-points) on 4 vCPUs (Intel Xeon), summing to 96 s.", "BoltzTraP2, band interpolation and Boltzmann transport, 2 runs (6 atoms, 6 bands): 7 s (35 irreducible k-points) and 7 s (73 irreducible k-points) on 4 vCPUs (Intel Xeon).", "Together these used 7.3 vCPU-minutes."]}}